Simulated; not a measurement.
{"formula": "Y5CuPb3", "space_group": "P6_3/mcm", "property": "electric field gradients and quadrupole couplings", "method": {"name": "r²SCAN", "program": "dft", "known_error": "In our tests on 74 crystals, 83 quadrupole couplings of various elements lay typically 10% from the measured ones, and within 25% four times in five, though small ones can be far off."}, "notes": ["The gradients are for atoms at rest. Vzz is the tensor's principal value of largest size. A coupling is the size of eQVzz/h, for the isotope's tabulated quadrupole moment Q (Stone, IAEA, INDC(NDS)-0833, 2021). A site's number counts its element's sites in the structure's order.", "Spin–orbit coupling is left out, which can move the gradients at and beside Pb. In our tests it moved some heavy elements' by next to nothing, and Bi's in Bi₂Se₃ by over half.", "We haven't compared a gradient at Pb with measurement, so the known error doesn't cover it."], "caution": "Some of these results are doubtful; see the notes after them.", "values": {"sites": {"Y1": {"Vzz_1e21_V_per_m2": 0.45, "asymmetry": 0.0}, "Y2": {"Vzz_1e21_V_per_m2": 4.35, "asymmetry": 0.15}, "Cu": {"Vzz_1e21_V_per_m2": -3.72, "asymmetry": 0.0, "Vzz_axis": "along c", "isotope": "63Cu", "quadrupole_coupling_size_MHz": 19.8, "highest_NQR_line_MHz": 9.89}, "Pb": {"Vzz_1e21_V_per_m2": 24.2, "asymmetry": 0.14}}}, "structure": {"cell": {"a": 9.158, "c": 6.71}, "sites": [["Y", "4d", "1/3", "2/3", 0], ["Y", "6g", 0.2519, 0, 0.25], ["Cu", "2b", 0, 0, 0], ["Pb", "6g", 0.6102, 0, 0.25]], "relaxed_in": "r²SCAN", "starting_structure": "a calculated one from the Materials Project"}, "ground_state": {"method": "r²SCAN", "program": "dft", "energy_above_hull_meV_per_atom": 22, "magnetic_order": "none"}, "notes_on_the_results": {"notes": ["By Löwdin's projections, Cu's d orbitals hold 9.73 electrons, and dxy + dx²−y² − (dxz + dyz)/2 − dz² is +0.01, with z along the axis of Vzz. These counts move charge from anions to cations, so they compare only between sites with like neighbours, and to about 0.03 electron. A positive imbalance makes Vzz more positive, but uneven p orbitals, which aren't counted, often outweigh it.", "At Y1, Y2 and Pb, a coarser mesh of k-points may change the gradient by up to a quarter, or by 0.04 × 10²¹ V/m² where it is small."]}, "run_times": {"this_property": ["r²SCAN single point with electric field gradients, 2 runs (18 atoms): 14 s (288 k-points) and 18 s (490 k-points) on 16 vCPUs (AMD EPYC).", "r²SCAN single point (18 atoms, 288 k-points): 22 s on 16 vCPUs (AMD EPYC).", "Together these used 14 vCPU-minutes."]}}